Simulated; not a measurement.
{"material": "amorphous SiO₂/largely crystalline HfO₂ with an oxide layer of 50% Ca and 50% Ga", "family": "dipole layers between amorphous silica and largely crystalline hafnia", "design": {"dopant": "Ca", "codopant": "Ga", "share": 50}, "added_cations_1e14_per_cm2": {"Ca": 3.63, "Ga": 3.63}, "method": "Learned potentials made this structure. NEP89 quenched the two films, and PET-MAD relaxed them, and then, with every mass set to 25 u, melted the middle of the stack at 5000 K, held it at 3200 K for 4.5 ps, cooled it to 1400 K in 9 ps and then to 100 K, and relaxed it. r²SCAN at 500 eV (PAW, Γ point, dipole correction) then relaxed it for up to 12 steps, towards 0.12 eV/Å. Atoms tagged 0 stayed where the potentials put them, and those tagged 2 moved as one body. The undoped stacks' and crystalline oxides' values were calculated beforehand in the DFT code, with the same PAW files. A threshold shift is the vacuum step of a blank, which is the same stack with a layer of HfO₂, less this stack's.", "check_against_measurements": "This method missed its check: for six elements, differences between mean shifts were 0.32 V off, where 0.25 was allowed and predicting no change gives 0.44. That supports a large change's direction, and not its size. The other quantities are unchecked. No measured shift was compared for Ca. No measured shift was compared for Ga.", "limits": "There is no silicon channel, gate metal or fixed charge, and the layer was put at the interface by hand. The potentials have no explicit long-range electrostatics. PET-MAD's energies favour large dipoles more than r²SCAN's do, so it probably exaggerates differences between layers. The slab's free faces can set its gap. The melt's height is fixed by an assumed volume for each oxide, which the added thickness mostly repeats.", "note": "This is one small glass. Its step scatters from glass to glass by 0.6 to 1.2 V, depending on the layer, so only the mean of many is a prediction. A state's shares are as the DFT code divides it among the atoms, and another division would give other shares.", "zero_of_the_shifts": "The blank only adds HfO₂ to HfO₂, which should shift nothing, yet its vacuum step lies 0.26 ± 0.05 V from that of the stack with no layer, for an unknown cause. So the zero of these shifts is unsure by about that much, and those from the blank were mostly more negative than the measured ones.", "threshold_shift_of_all_cells_V": {"mean": -0.454, "standard_error": 0.081, "cells": 127, "mean_from_the_stack_with_no_layer": -0.193}, "r2SCAN": {"vacuum_step_hafnia_less_silica_eV": -1.975, "slab_gap_eV": 3.9, "highest_filled_state_shares": {"O": 0.94, "Si": 0.04, "Hf": 0.0, "Ca": 0.02, "Ga": 0.01}, "lowest_empty_state_shares": {"O": 0.4, "Si": 0.0, "Hf": 0.6, "Ca": 0.0, "Ga": 0.0}, "threshold_shift_V": 0.285, "largest_force_left_eV_per_angstrom": 0.673, "dopants": {"Ca": {"effective_coordination_number": 5.18, "oxygen_bond_angstrom": 2.365, "share_of_its_oxygens_on_Si": 0.62, "share_of_its_oxygens_on_Hf": 0.38}, "Ga": {"effective_coordination_number": 3.84, "oxygen_bond_angstrom": 1.855, "share_of_its_oxygens_on_Si": 0.53, "share_of_its_oxygens_on_Hf": 0.4}}, "Si_O_Si_bridges": 42, "oxygens_on_one_Si": 12, "O_O_bonds": 0}, "structure_from_the_learned_potentials": {"cell_angstrom": [10.5, 10.5, 29.0], "elements": "O O O O O O O O O Si O O Si Si O Si Si Si O O O O O O O Si O O O O O Si O O O O O O O O O O Si Si Si O Si O O O Si O O O Si Si O O Si Si Si O Si O Si Si O O Si O Si Si O Hf O O O O O O O Hf Hf O O O Hf Hf O Hf O O O Hf Hf O Hf O O O Hf O O O O O O Hf O O O O Hf O O Hf O Hf Hf O O O O Hf O Hf O O O O O Hf O Hf Hf O Hf Hf O Hf O Hf O O O Ca Ga Ca O O Ca Ga O O Ga O O O Ga O O Ca", "tags": "100100010010101110101101110110001101111000110010000000101110111110110000222121121221112121122211111112121211212221111122122112111222221221222122111111111111111111", "positions_angstrom": [[2.448, 2.547, 10.646], [7.977, 2.748, 7.076], [0.426, 9.484, 7.658], [1.356, 1.768, 13.026], [2.584, 2.646, 5.948], [4.185, 0.449, 6.409], [9.515, 9.741, 5.471], [1.554, 5.71, 10.03], [2.039, 4.202, 7.974], [7.746, 1.691, 8.271], [9.094, 7.896, 15.185], [6.371, 1.012, 7.814], [2.49, 1.191, 9.725], [0.568, 9.525, 6.031], [6.074, 3.96, 13.102], [5.285, 5.058, 9.9], [1.412, 6.837, 11.158], [9.56, 9.828, 8.446], [4.363, 8.497, 10.747], [1.297, 8.131, 5.534], [8.419, 6.186, 10.357], [3.92, 0.458, 9.969], [8.597, 4.931, 5.834], [8.174, 8.018, 12.397], [7.492, 2.043, 9.845], [2.221, 2.841, 12.281], [0.085, 3.268, 6.446], [8.213, 5.557, 12.906], [5.391, 6.176, 11.094], [8.351, 9.051, 7.69], [9.152, 0.88, 8.276], [5.559, 10.349, 7.067], [3.789, 2.895, 12.932], [10.467, 6.619, 11.867], [2.138, 6.81, 7.71], [1.239, 0.367, 10.291], [9.668, 9.36, 9.977], [6.417, 10.139, 10.442], [1.608, 4.327, 12.589], [9.245, 4.48, 8.418], [2.243, 1.184, 8.1], [7.773, 6.522, 7.785], [8.841, 6.635, 11.853], [4.45, 7.31, 11.854], [9.147, 3.828, 6.91], [1.614, 5.299, 5.651], [5.183, 3.033, 12.111], [8.038, 7.598, 5.448], [1.598, 0.23, 5.698], [6.657, 4.666, 9.045], [1.607, 3.85, 6.456], [4.051, 5.562, 8.968], [10.165, 6.702, 6.814], [6.602, 9.758, 5.927], [7.087, 0.991, 11.036], [1.216, 6.734, 6.375], [1.491, 8.313, 10.549], [4.936, 7.675, 13.31], [4.956, 9.71, 9.866], [2.69, 1.112, 6.531], [7.363, 4.593, 13.886], [3.315, 5.513, 15.029], [0.529, 9.574, 10.877], [2.832, 6.71, 12.058], [0.132, 7.397, 15.387], [8.066, 5.465, 8.966], [4.941, 3.681, 10.667], [8.377, 0.682, 11.932], [8.619, 6.443, 6.412], [5.19, 9.317, 8.299], [2.451, 5.576, 8.722], [8.099, 9.102, 6.078], [5.591, 3.884, 21.734], [4.122, 7.385, 23.122], [2.826, 2.138, 23.497], [4.605, 3.941, 17.749], [5.268, 9.134, 23.547], [7.018, 5.553, 19.915], [7.345, 4.138, 17.768], [8.121, 3.886, 21.544], [9.589, 9.157, 19.773], [6.708, 5.634, 22.025], [1.457, 2.138, 22.022], [1.701, 2.171, 19.87], [9.883, 7.405, 18.07], [4.618, 7.32, 17.631], [1.458, 9.136, 22.019], [0.622, 5.744, 18.074], [0.019, 2.134, 23.548], [3.125, 0.347, 19.371], [7.09, 7.279, 18.035], [2.827, 9.139, 23.494], [2.825, 5.641, 23.495], [4.121, 0.384, 23.124], [8.302, 3.797, 19.505], [4.179, 2.127, 19.552], [3.108, 3.88, 19.394], [0.878, 8.658, 16.148], [1.6, 3.848, 17.904], [6.984, 0.399, 18.07], [5.876, 9.103, 18.029], [2.871, 7.386, 21.537], [1.797, 9.125, 19.84], [5.266, 5.634, 23.547], [9.432, 10.272, 17.501], [8.076, 5.637, 23.501], [6.906, 2.234, 19.842], [5.661, 1.975, 18.077], [0.341, 3.887, 21.735], [4.483, 0.331, 17.748], [0.342, 7.387, 21.734], [0.02, 9.136, 23.547], [9.372, 7.386, 23.127], [8.754, 0.02, 14.474], [9.497, 2.072, 19.396], [5.805, 5.645, 18.218], [1.976, 7.312, 17.938], [0.532, 9.073, 18.152], [4.12, 3.884, 23.125], [8.122, 0.386, 21.542], [7.039, 9.078, 19.838], [8.078, 2.138, 23.502], [8.123, 7.385, 21.543], [0.518, 2.118, 18.064], [1.81, 5.618, 19.875], [6.709, 2.136, 22.027], [4.32, 9.11, 19.546], [6.272, 2.358, 16.175], [4.352, 5.632, 19.64], [2.871, 0.387, 21.538], [5.593, 0.386, 21.735], [9.374, 0.385, 23.126], [0.343, 0.386, 21.731], [1.457, 5.638, 22.021], [3.266, 7.382, 19.458], [5.268, 2.135, 23.552], [6.709, 9.136, 22.024], [8.408, 0.252, 19.428], [5.595, 7.385, 21.734], [9.371, 3.886, 23.128], [8.077, 9.139, 23.5], [8.455, 7.348, 19.467], [2.869, 3.886, 21.54], [0.019, 5.636, 23.549], [0.145, 9.64, 12.416], [9.809, 1.822, 13.595], [7.95, 3.114, 16.218], [3.073, 7.584, 15.782], [1.619, 0.427, 17.912], [6.701, 9.097, 16.147], [6.85, 7.529, 14.455], [8.893, 9.639, 12.862], [8.352, 3.435, 14.421], [0.233, 5.93, 16.134], [2.132, 5.633, 13.705], [5.936, 1.637, 11.975], [1.184, 7.154, 14.157], [9.582, 5.33, 19.354], [8.502, 9.576, 15.998], [6.662, 5.333, 15.138], [9.644, 2.663, 16.743], [4.711, 3.852, 15.225]]}, "structure_after_r2SCAN": {"cell_angstrom": [10.5, 10.5, 29.0], "elements": "O O O O O O O O O Si O O Si Si O Si Si Si O O O O O O O Si O O O O O Si O O O O O O O O O O Si Si Si O Si O O O Si O O O Si Si O O Si Si Si O Si O Si Si O O Si O Si Si O Hf O O O O O O O Hf Hf O O O Hf Hf O Hf O O O Hf Hf O Hf O O O Hf O O O O O O Hf O O O O Hf O O Hf O Hf Hf O O O O Hf O Hf O O O O O Hf O Hf Hf O Hf Hf O Hf O Hf O O O Ca Ga Ca O O Ca Ga O O Ga O O O Ga O O Ca", "tags": "100100010010101110101101110110001101111000110010000000101110111110110000222121121221112121122211111112121211212221111122122112111222221221222122111111111111111111", "positions_angstrom": [[2.466, 2.462, 10.646], [7.977, 2.748, 7.076], [0.426, 9.484, 7.658], [1.833, 1.367, 13.083], [2.584, 2.646, 5.948], [4.185, 0.449, 6.409], [9.515, 9.741, 5.471], [1.512, 5.662, 10.009], [2.039, 4.202, 7.974], [7.746, 1.691, 8.271], [9.501, 7.707, 14.872], [6.371, 1.012, 7.814], [2.526, 1.119, 9.708], [0.568, 9.525, 6.031], [6.21, 3.925, 13.048], [5.305, 5.068, 9.867], [1.509, 6.686, 11.265], [9.56, 9.828, 8.446], [4.466, 8.495, 10.824], [1.297, 8.131, 5.534], [8.419, 6.108, 10.383], [3.971, 0.429, 9.967], [8.597, 4.931, 5.834], [8.209, 7.947, 12.32], [7.499, 2.076, 9.83], [2.36, 2.629, 12.288], [0.085, 3.268, 6.446], [8.259, 5.528, 12.995], [5.551, 6.168, 11.041], [8.351, 9.051, 7.69], [9.152, 0.88, 8.276], [5.559, 10.349, 7.067], [3.914, 2.924, 12.867], [10.492, 6.451, 11.879], [2.138, 6.81, 7.71], [1.305, 0.248, 10.259], [9.722, 9.291, 9.959], [6.483, 10.129, 10.403], [1.46, 3.956, 12.708], [9.245, 4.48, 8.418], [2.243, 1.184, 8.1], [7.773, 6.522, 7.785], [8.895, 6.541, 11.849], [4.498, 7.187, 11.804], [9.147, 3.828, 6.91], [1.614, 5.299, 5.651], [5.292, 3.04, 12.03], [8.038, 7.598, 5.448], [1.598, 0.23, 5.698], [6.657, 4.666, 9.045], [1.607, 3.85, 6.456], [4.051, 5.562, 8.968], [10.165, 6.702, 6.814], [6.602, 9.758, 5.927], [7.137, 0.985, 10.989], [1.216, 6.734, 6.375], [1.547, 8.2, 10.716], [4.95, 7.452, 13.327], [5.005, 9.68, 9.876], [2.69, 1.112, 6.531], [7.523, 4.4, 13.902], [3.412, 5.027, 15.055], [0.583, 9.474, 10.874], [3.042, 6.413, 11.829], [0.524, 7.187, 14.97], [8.066, 5.465, 8.966], [4.963, 3.676, 10.615], [8.456, 0.688, 11.838], [8.619, 6.443, 6.412], [5.19, 9.317, 8.299], [2.451, 5.576, 8.722], [8.099, 9.102, 6.078], [6.187, 3.318, 21.276], [4.717, 6.819, 22.664], [3.422, 1.572, 23.039], [5.069, 3.347, 17.326], [5.864, 8.568, 23.089], [7.606, 5.001, 19.402], [7.807, 3.371, 17.345], [8.717, 3.32, 21.086], [10.128, 8.604, 19.336], [7.304, 5.068, 21.567], [2.053, 1.572, 21.564], [2.262, 1.625, 19.381], [10.462, 6.866, 17.607], [5.174, 6.857, 17.18], [2.054, 8.57, 21.562], [1.222, 5.23, 17.524], [0.615, 1.568, 23.09], [3.673, -0.169, 18.945], [7.664, 6.755, 17.569], [3.422, 8.573, 23.036], [3.421, 5.075, 23.038], [4.717, -0.182, 22.666], [8.855, 3.27, 19.058], [4.755, 1.601, 19.167], [3.64, 3.326, 18.912], [1.399, 8.289, 15.775], [2.087, 3.285, 17.366], [7.586, -0.091, 17.597], [6.37, 8.596, 17.674], [3.467, 6.82, 21.079], [2.358, 8.589, 19.419], [5.862, 5.068, 23.089], [10.04, 9.859, 17.145], [8.672, 5.071, 23.043], [7.514, 1.632, 19.435], [6.216, 1.476, 17.687], [0.937, 3.321, 21.277], [5.048, -0.201, 17.388], [0.938, 6.821, 21.276], [0.616, 8.57, 23.089], [9.968, 6.82, 22.669], [8.851, -0.024, 14.367], [10.061, 1.572, 18.872], [6.393, 5.126, 17.59], [2.517, 6.812, 17.47], [1.084, 8.562, 17.784], [4.716, 3.318, 22.667], [8.717, -0.18, 21.085], [7.606, 8.55, 19.39], [8.673, 1.572, 23.044], [8.719, 6.819, 21.085], [1.021, 1.537, 17.506], [2.366, 5.064, 19.365], [7.304, 1.57, 21.569], [4.857, 8.559, 19.168], [6.609, 1.772, 15.714], [4.932, 5.09, 19.079], [3.467, -0.179, 21.08], [6.189, -0.18, 21.277], [9.97, -0.181, 22.668], [0.938, -0.18, 21.273], [2.052, 5.072, 21.563], [3.843, 6.817, 18.973], [5.864, 1.569, 23.094], [7.305, 8.57, 21.566], [8.966, -0.248, 18.995], [6.191, 6.819, 21.276], [9.967, 3.32, 22.671], [8.673, 8.573, 23.042], [9.015, 6.796, 18.992], [3.464, 3.32, 21.083], [0.614, 5.07, 23.092], [0.145, 9.649, 12.4], [10.241, 1.584, 13.457], [8.359, 2.308, 15.767], [3.598, 7.294, 15.224], [2.194, -0.114, 17.476], [7.091, 8.701, 15.811], [6.99, 7.248, 14.233], [8.865, 9.61, 12.723], [8.579, 3.218, 14.171], [0.634, 5.565, 15.524], [1.965, 5.077, 14.02], [6.0, 1.619, 11.947], [1.56, 6.903, 13.737], [10.176, 4.723, 18.746], [8.859, 9.31, 15.746], [6.821, 5.013, 15.259], [10.159, 2.029, 16.099], [4.836, 3.354, 15.038]]}, "run_times": ["melt and quench of 2 cells with the learned potential PET-MAD, 64 runs (162 atoms): 1,924 to 5,153 s each on 4 vCPUs (AMD EPYC, Intel Xeon).", "r²SCAN relaxation, 127 runs (162 atoms): 104 to 951 s each on 16 vCPUs (AMD EPYC, Intel Xeon).", "HSE06 single point, 4 runs (162 atoms): 453 to 1,264 s each on 16 vCPUs (AMD EPYC, Intel Xeon)."]}